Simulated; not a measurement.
{"material": "amorphous B₀.₉Be₀.₁O₁.₄₅ on GaN", "family": "amorphous insulators on GaN and silicon carbide", "design": {"channel": "GaN", "host": "B", "guest": "Be", "share": 0.1, "nitrogen": 0}, "what": "one cell of amorphous B₀.₉Be₀.₁O₁.₄₅", "formula": "Be5B48O77", "method": "Quenched from the melt with the learned potential PET-MAD, which also gave the vibrations, and relaxed with its cell in r²SCAN (our DFT code). The gap with vibrations is from one snapshot, so its difference from the gap at rest is noisy. A gap is at Γ. It passes over one filled level for every 20 anions, and up to as many empty ones that are spread over fewer than ten atoms. The optical permittivity is from r²SCAN in VASP.", "check_against_measurements": {"summary": "Barriers for holes were compared with 18 photoemission values from three groups, mostly of simple oxides on GaN. A change of insulator within one group's values was 0.63 eV off, against 1.03 eV for predicting no change, but among the metal oxides alone it was hardly better than predicting no change. Barriers for electrons failed the same check (1.6 eV off, no better than no change), and oxynitrides, the interface's own dipole and the other properties are unchecked.", "properties": {"barrier for holes": {"bar": "missed, with an error in a change of 0.63 eV, where 0.5 was allowed and predicting no change gives 1.03", "least_change_taken_as_resolved": "0.65 eV"}}, "failed": {"barrier for electrons": "an error in a change of 1.63 eV, against a bar of 0.50 and 1.60 for predicting no change"}}, "known_limit": "Against 12 measured cases on GaN and SiC, ten of this method's conduction edges were within about 0.8 eV, as often high as low. MgO's was about 3 eV too low, and that of an oxide of Al and Ti 1.5 eV too high. So a change in the barrier for electrons between insulators was no better than predicting none.", "caveats": ["By our own rule, a cell is partly crystallised if its cations' strongest Bragg peak is over half a perfect crystal's. Glassy ones have 0.15 to 0.4 of it, and some lie between.", "The hybrid's gaps of these glasses can miss those of real films by about 2 eV either way. Silica's is 9.9 eV against a measured 8.9 (Afanas'ev and Stesmans, 2000), and MgO's barriers on GaN are 2.3 eV for holes and 0.1 for electrons, against a measured 1.2 and 2.8 (Supardan and colleagues, 2019)."], "quench_ps": 13.8, "partly_crystallised": false, "density_g_cm3": 1.724, "optical_permittivity_zz": 2.135, "gap_ev": {"r2scan": 5.815, "hse06": 6.916, "dielectric_dependent_pbe0": 9.865, "dielectric_dependent_pbe0_with_vibrations": 9.471}, "cations": {"B": {"anions_around": 2.958, "median_bond_angstrom": 1.366}, "Be": {"anions_around": 3.2, "median_bond_angstrom": 1.543}}, "largest_force_left_ev_angstrom": 0.107, "structure_from_learned_potential": {"lattice_angstrom": [[12.144, 0.0, 0.0], [0.0, 12.144, 0.0], [0.0, 0.0, 12.144]], "sites_fractional": [["B", 0.7214, 0.664, 0.6669], ["B", 0.0936, 0.2688, 0.4663], ["B", 0.9051, 0.032, 0.4612], ["O", 0.084, 0.5245, 0.2985], ["O", 0.3697, 0.0463, 0.7405], ["B", 0.3019, 0.1284, 0.7786], ["B", 0.5994, 0.8015, 0.7731], ["B", 0.7995, 0.6451, 0.8515], ["O", 0.9119, 0.1278, 0.8671], ["O", 0.4453, 0.9274, 0.6043], ["O", 0.0199, 0.6978, 0.3657], ["B", 0.4956, 0.8435, 0.3378], ["O", 0.34, 0.3526, 0.4722], ["O", 0.5671, 0.5062, 0.614], ["O", 0.8667, 0.7802, 0.2725], ["O", 0.1996, 0.615, 0.1227], ["O", 0.5186, 0.7514, 0.3776], ["B", 0.1467, 0.7539, 0.8697], ["B", 0.2894, 0.3217, 0.0866], ["O", 0.3505, 0.2768, 0.2956], ["B", 0.5168, 0.4449, 0.0062], ["O", 0.477, 0.5307, 0.7861], ["O", 0.8018, 0.6366, 0.7395], ["O", 0.0108, 0.9599, 0.8981], ["O", 0.2459, 0.744, 0.8194], ["B", 0.678, 0.8999, 0.1266], ["O", 0.5183, 0.7505, 0.0503], ["O", 0.7622, 0.7449, 0.8964], ["O", 0.221, 0.2446, 0.0405], ["B", 0.7278, 0.9901, 0.55], ["O", 0.6261, 0.91, 0.7754], ["O", 0.7322, 0.8808, 0.029], ["O", 0.2586, 0.6989, 0.6287], ["B", 0.8418, 0.1998, 0.9018], ["O", 0.5441, 0.483, 0.1075], ["O", 0.9946, 0.6757, 0.1731], ["B", 0.017, 0.8995, 0.8025], ["O", 0.0604, 0.7973, 0.8077], ["O", 0.5972, 0.9817, 0.12], ["B", 0.27, 0.4722, 0.7074], ["B", 0.3611, 0.9534, 0.6772], ["O", 0.0243, 0.3463, 0.249], ["B", 0.9701, 0.0538, 0.9387], ["B", 0.6936, 0.1229, 0.7106], ["O", 0.184, 0.4957, 0.6515], ["O", 0.3948, 0.2861, 0.1108], ["O", 0.0931, 0.0939, 0.6929], ["B", 0.2854, 0.5322, 0.1345], ["B", 0.0193, 0.1302, 0.3236], ["B", 0.7972, 0.799, 0.9884], ["O", 0.5336, 0.9877, 0.929], ["B", 0.2602, 0.7721, 0.7076], ["Be", 0.4765, 0.0169, 0.2059], ["B", 0.0907, 0.6096, 0.3825], ["O", 0.5345, 0.103, 0.5897], ["B", 0.6, 0.9983, 0.84], ["O", 0.9763, 0.0775, 0.0454], ["O", 0.0391, 0.1353, 0.2145], ["B", 0.3689, 0.2655, 0.4027], ["O", 0.4686, 0.2838, 0.6041], ["O", 0.0877, 0.1807, 0.3971], ["O", 0.9738, 0.0547, 0.5465], ["O", 0.2558, 0.814, 0.0893], ["Be", 0.1951, 0.6025, 0.5808], ["O", 0.5818, 0.3799, 0.9468], ["B", 0.8074, 0.5273, 0.0232], ["O", 0.2549, 0.1962, 0.6981], ["B", 0.5932, 0.6528, 0.3457], ["B", 0.4814, 0.5006, 0.6802], ["O", 0.717, 0.6176, 0.5658], ["B", 0.517, 0.755, 0.9499], ["B", 0.7595, 0.2601, 0.5942], ["O", 0.6383, 0.7362, 0.6938], ["O", 0.7705, 0.4302, 0.0498], ["O", 0.8981, 0.7775, 0.0349], ["Be", 0.2889, 0.9376, 0.0664], ["O", 0.5598, 0.6102, 0.2445], ["O", 0.0222, 0.4663, 0.0949], ["O", 0.0849, 0.3759, 0.4304], ["O", 0.2519, 0.4265, 0.1119], ["B", 0.0096, 0.3661, 0.1365], ["O", 0.8068, 0.9765, 0.4731], ["O", 0.748, 0.0515, 0.6432], ["O", 0.1553, 0.6009, 0.4652], ["O", 0.3796, 0.4518, 0.6386], ["O", 0.6391, 0.0985, 0.8059], ["B", 0.4936, 0.5546, 0.1779], ["B", 0.395, 0.492, 0.8564], ["O", 0.2756, 0.8846, 0.6903], ["O", 0.5768, 0.5737, 0.4332], ["B", 0.2485, 0.1427, 0.9909], ["B", 0.9057, 0.6862, 0.0977], ["B", 0.4098, 0.2282, 0.2077], ["O", 0.12, 0.2536, 0.5742], ["O", 0.7652, 0.2608, 0.9249], ["O", 0.1313, 0.7166, 0.9737], ["B", 0.9998, 0.1649, 0.115], ["B", 0.7531, 0.7705, 0.2807], ["O", 0.7064, 0.6932, 0.3413], ["O", 0.8285, 0.6071, 0.1021], ["O", 0.2931, 0.4659, 0.8159], ["O", 0.2281, 0.0445, 0.0354], ["O", 0.6919, 0.8498, 0.2241], ["O", 0.9822, 0.27, 0.078], ["O", 0.4158, 0.4829, 0.9635], ["O", 0.4159, 0.9694, 0.0881], ["Be", 0.6992, 0.3604, 0.9773], ["B", 0.1537, 0.1807, 0.6512], ["B", 0.2021, 0.7231, 0.0629], ["O", 0.8023, 0.2811, 0.5059], ["O", 0.38, 0.5688, 0.1778], ["B", 0.0651, 0.4129, 0.3268], ["O", 0.9335, 0.0641, 0.3579], ["O", 0.9779, 0.9382, 0.7038], ["B", 0.4725, 0.1852, 0.5475], ["O", 0.4194, 0.1748, 0.4495], ["B", 0.0121, 0.0292, 0.6475], ["B", 0.9585, 0.7177, 0.2766], ["B", 0.533, 0.9897, 0.5741], ["B", 0.3943, 0.3593, 0.5676], ["O", 0.2906, 0.1541, 0.8847], ["O", 0.4702, 0.1396, 0.2192], ["O", 0.4671, 0.9373, 0.3063], ["O", 0.712, 0.2349, 0.6889], ["O", 0.6263, 0.9431, 0.5335], ["B", 0.514, 0.9773, 0.038], ["O", 0.5174, 0.7597, 0.8429], ["B", 0.6207, 0.5688, 0.5321], ["O", 0.8249, 0.5568, 0.9121], ["Be", 0.0744, 0.5609, 0.1605]]}, "structure_after_r2scan": {"lattice_angstrom": [[12.119, -0.499, 0.14], [-0.499, 11.633, 0.485], [0.14, 0.485, 12.312]], "sites_fractional": [["B", 0.6918, 0.7328, 0.6301], ["B", 0.1197, 0.2898, 0.4906], ["B", 0.9276, 0.0602, 0.5129], ["O", 0.0652, 0.5151, 0.2875], ["O", 0.3973, 0.0554, 0.7425], ["B", 0.3372, 0.1411, 0.775], ["B", 0.5635, 0.7761, 0.7798], ["B", 0.8103, 0.7268, 0.7808], ["O", 0.8972, 0.1085, 0.9852], ["O", 0.4452, 0.94, 0.6022], ["O", 0.0346, 0.7083, 0.3046], ["B", 0.476, 0.8118, 0.3296], ["O", 0.3713, 0.3864, 0.4559], ["O", 0.6388, 0.5139, 0.6117], ["O", 0.8568, 0.7573, 0.2593], ["O", 0.1667, 0.5862, 0.0925], ["O", 0.532, 0.7314, 0.3623], ["B", 0.1136, 0.7599, 0.8427], ["B", 0.2573, 0.2933, 0.0657], ["O", 0.3484, 0.2998, 0.2907], ["B", 0.5235, 0.4157, 0.0149], ["O", 0.5378, 0.4638, 0.7793], ["O", 0.7882, 0.7694, 0.6761], ["O", 0.9732, 0.9294, 0.9595], ["O", 0.1902, 0.7353, 0.7693], ["B", 0.6626, 0.8966, 0.1069], ["O", 0.5108, 0.7276, 0.0676], ["O", 0.7851, 0.796, 0.8625], ["O", 0.1948, 0.2155, 0.0099], ["B", 0.7389, 0.0096, 0.595], ["O", 0.5862, 0.8908, 0.7829], ["O", 0.706, 0.8828, 0.0038], ["O", 0.2187, 0.7623, 0.5752], ["B", 0.8754, 0.1993, 0.0445], ["O", 0.5251, 0.4664, 0.1124], ["O", 0.9561, 0.6397, 0.1439], ["B", 0.9906, 0.9265, 0.8491], ["O", 0.0378, 0.8368, 0.8086], ["O", 0.5778, 0.9677, 0.1114], ["B", 0.3343, 0.5111, 0.6723], ["B", 0.3669, 0.97, 0.6747], ["O", 0.9936, 0.3182, 0.291], ["B", 0.9592, 0.0205, 0.019], ["B", 0.7052, 0.1233, 0.7672], ["O", 0.2586, 0.5476, 0.6114], ["O", 0.3526, 0.2571, 0.1087], ["O", 0.1157, 0.1363, 0.7323], ["B", 0.2528, 0.5061, 0.1059], ["B", 0.063, 0.1399, 0.3659], ["B", 0.7719, 0.8013, 0.9719], ["O", 0.4921, 0.9436, 0.9378], ["B", 0.2237, 0.8011, 0.6719], ["Be", 0.4055, 0.9956, 0.2182], ["B", 0.0942, 0.6199, 0.3461], ["O", 0.5535, 0.1221, 0.5684], ["B", 0.5707, 0.97, 0.8571], ["O", 0.0057, 0.0194, 0.1203], ["O", 0.0884, 0.1261, 0.2578], ["B", 0.3809, 0.2921, 0.3942], ["O", 0.5102, 0.313, 0.571], ["O", 0.1362, 0.2006, 0.4264], ["O", 0.9911, 0.0987, 0.5942], ["O", 0.2452, 0.7866, 0.0571], ["Be", 0.2094, 0.6417, 0.5357], ["O", 0.601, 0.3499, 0.9877], ["B", 0.8384, 0.539, 0.886], ["O", 0.2978, 0.2138, 0.6919], ["B", 0.5773, 0.6182, 0.3235], ["B", 0.547, 0.4856, 0.6715], ["O", 0.6878, 0.6977, 0.5272], ["B", 0.5036, 0.7211, 0.9696], ["B", 0.8224, 0.3011, 0.7271], ["O", 0.5941, 0.7194, 0.6944], ["O", 0.784, 0.438, 0.8833], ["O", 0.8152, 0.7311, 0.0509], ["Be", 0.2732, 0.9174, 0.0409], ["O", 0.4905, 0.564, 0.2676], ["O", 0.9909, 0.418, 0.1148], ["O", 0.0759, 0.3873, 0.4467], ["O", 0.2166, 0.3974, 0.0821], ["B", 0.9792, 0.3256, 0.1802], ["O", 0.8256, 0.0028, 0.5253], ["O", 0.7498, 0.0744, 0.6822], ["O", 0.1626, 0.619, 0.4244], ["O", 0.4415, 0.4828, 0.6122], ["O", 0.629, 0.0751, 0.8436], ["B", 0.4575, 0.5257, 0.1729], ["B", 0.4383, 0.4628, 0.8372], ["O", 0.2661, 0.9136, 0.6902], ["O", 0.5968, 0.5496, 0.4256], ["B", 0.2433, 0.1262, 0.9609], ["B", 0.8867, 0.6468, 0.0519], ["B", 0.3685, 0.2187, 0.2157], ["O", 0.156, 0.2908, 0.5926], ["O", 0.7997, 0.2688, 0.0346], ["O", 0.1067, 0.7047, 0.9454], ["B", 0.0192, 0.1141, 0.1754], ["B", 0.744, 0.7502, 0.2394], ["O", 0.6815, 0.6519, 0.2659], ["O", 0.8943, 0.5705, 0.9795], ["O", 0.3442, 0.4897, 0.7819], ["O", 0.2136, 0.0146, 0.9873], ["O", 0.7019, 0.8519, 0.2007], ["O", 0.9551, 0.2102, 0.1393], ["O", 0.4348, 0.444, 0.946], ["O", 0.3867, 0.9603, 0.097], ["Be", 0.7236, 0.3476, 0.9673], ["B", 0.1882, 0.2134, 0.6706], ["B", 0.1781, 0.6998, 0.0298], ["O", 0.8991, 0.3492, 0.6709], ["O", 0.3491, 0.5453, 0.1429], ["B", 0.0456, 0.4064, 0.3433], ["O", 0.9671, 0.0815, 0.4073], ["O", 0.958, 0.0109, 0.7763], ["B", 0.4955, 0.208, 0.5268], ["O", 0.428, 0.1973, 0.4412], ["B", 0.0188, 0.0814, 0.7002], ["B", 0.9464, 0.7044, 0.2384], ["B", 0.5436, 0.0037, 0.579], ["B", 0.4399, 0.3938, 0.539], ["O", 0.3215, 0.1645, 0.879], ["O", 0.3988, 0.1154, 0.2457], ["O", 0.4207, 0.8955, 0.3049], ["O", 0.742, 0.2368, 0.7825], ["O", 0.64, 0.9526, 0.5695], ["B", 0.4872, 0.9588, 0.0466], ["O", 0.5046, 0.7086, 0.8652], ["B", 0.6414, 0.5883, 0.5148], ["O", 0.8448, 0.6207, 0.7964], ["Be", 0.0435, 0.5341, 0.1487]]}, "run_times": ["r²SCAN and HSE06 on the channel's crystal in our DFT code (4 atoms): 11 s on 16 vCPUs (Intel Xeon).", "melt, quench and vibrations of the glass with PET-MAD, 6 runs (130 atoms): 5,224 to 5,422 s each on 4 vCPUs (AMD EPYC).", "r²SCAN relaxation of the glass in our DFT code, 6 runs (130 atoms): 311 to 1,021 s each on 16 vCPUs (AMD EPYC, Intel Xeon).", "levels of the glass in our DFT code, once with HSE06 and twice with dielectric-dependent PBE0, 6 runs (130 atoms): 217 to 581 s each on 16 vCPUs (AMD EPYC, Intel Xeon).", "melt and quench of the insulator on the channel with PET-MAD, 10 runs (319 atoms): 1,572 to 3,678 s each on 16 vCPUs (AMD EPYC).", "r²SCAN relaxation of the stack in our DFT code, 10 runs (409 atoms): 523 to 881 s each on 16 vCPUs (AMD EPYC, Intel Xeon)."]}